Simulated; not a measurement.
{"formula": "YAu2Ge2", "space_group": "I4/mmm", "property": "plasma frequency and Fermi velocity", "method": {"name": "r²SCAN", "program": "The DFT code and BoltzTraP2 26.3.1", "known_error": "In our tests on 28 metals, its plasma frequencies missed the measured ones by 13% in the median and were mostly too high, most of all in the magnets Fe and FeSn, at 1.7 and 2.6 times the measured."}, "notes": ["BoltzTraP2 interpolated the bands from 1224 irreducible k-points. The sums over the Fermi surface are at 300 K, without spin–orbit coupling. The plasma frequency is Drude's, unscreened. All electrons are taken to have one mean free path λ, which isn't calculated. Correlations that make electrons heavier are left out."], "values": {"plasma_frequency_eV": 5.05, "rms_fermi_velocity_1e5_m_per_s": 8.77, "resistivity_times_mean_free_path_1e-16_ohm_m2": 17.3, "lowest_plasma_frequency_eV": 4.93, "highest_plasma_frequency_eV": 5.28, "resistivity_times_mean_free_path_along_best_axis_1e-16_ohm_m2": 14.8, "resistivity_times_mean_free_path_along_worst_axis_1e-16_ohm_m2": 18.9}, "structure": {"cell": {"a": 4.334, "c": 10.521}, "sites": [["Y", "2a", 0, 0, 0], ["Au", "4d", 0, 0.5, 0.25], ["Ge", "4e", 0, 0, 0.3862]], "relaxed_in": "r²SCAN", "starting_structure": "a calculated one from the Open Quantum Materials Database"}, "ground_state": {"method": "r²SCAN", "program": "dft", "energy_above_hull_meV_per_atom": 93, "magnetic_order": "none"}, "notes_on_the_results": {"notes": ["The plasma frequency is 4.93 eV in the ab plane and 5.28 along c, with a root mean square of 5.05. On their own k-mesh, these sums have 0.25 states per eV and atom at the Fermi level.", "The resistivity times λ is 18.9 × 10⁻¹⁶ Ω m² in the ab plane and 14.8 along c, with a harmonic mean of 17.3."]}, "run_times": {"this_property": ["r²SCAN single point with band energies, 5 runs (5 atoms, 512 k-points): from 10 s (bands at 89 k-points) to 34 s (bands at 320 k-points) on 4 vCPUs (Intel Xeon), summing to 94 s.", "r²SCAN single point with band energies, 2 runs (5 atoms, 512 k-points): 9 s (bands at 444 k-points) and 12 s (bands at 1,224 k-points) on 16 vCPUs (Intel Xeon).", "BoltzTraP2, band interpolation and Boltzmann transport, 4 runs (5 atoms, 3 bands): from 7 s (89 irreducible k-points) to 15 s (1,224 irreducible k-points) on 4 vCPUs (Intel Xeon), summing to 37 s.", "Together these used 14 vCPU-minutes."]}}